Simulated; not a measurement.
{"formula": "La2Ni4InAl", "space_group": "P-3m1", "property": "electric field gradients and quadrupole couplings", "method": {"name": "r²SCAN", "program": "our DFT code", "known_error": "In our tests on 74 crystals, 83 quadrupole couplings of various elements lay typically 10% from the measured ones, and within 25% four times in five, though small ones can be far off."}, "notes": ["The gradients are for atoms at rest. Vzz is the tensor's principal value of largest size. A coupling is the size of eQVzz/h, for the isotope's tabulated quadrupole moment Q (Stone, IAEA, INDC(NDS)-0833, 2021). A site's number counts its element's sites in the structure's order.", "Spin–orbit coupling is left out, which can move the gradients at and beside In. In our tests it moved some heavy elements' by next to nothing, and Bi's in Bi₂Se₃ by over half."], "caution": "Some of these results are doubtful; see the notes after them.", "structure": {"cell": {"a": 4.333, "c": 9.516}, "sites": [["La", "2d", "1/3", "2/3", 0.2555], ["Ni", "2d", "1/3", "2/3", 0.5411], ["Ni", "2d", "1/3", "2/3", 0.954], ["In", "1a", 0, 0, 0], ["Al", "1b", 0, 0, 0.5]], "relaxed_in": "r²SCAN", "starting_structure": "a calculated one from the Open Quantum Materials Database"}, "values": {"sites": {"La": {"Vzz_1e21_V_per_m2": -6.39, "asymmetry": 0.0, "isotope": "139La", "quadrupole_coupling_size_MHz": 31.8, "highest_NQR_line_MHz": 6.82}, "Ni1": {"Vzz_1e21_V_per_m2": 6.6, "asymmetry": 0.0, "isotope": "61Ni", "quadrupole_coupling_size_MHz": 25.9, "highest_NQR_line_MHz": 12.9}, "Ni2": {"Vzz_1e21_V_per_m2": 4.73, "asymmetry": 0.0, "isotope": "61Ni", "quadrupole_coupling_size_MHz": 18.5, "highest_NQR_line_MHz": 9.27}, "In": {"Vzz_1e21_V_per_m2": 21.0, "asymmetry": 0.0, "isotope": "115In", "quadrupole_coupling_size_MHz": 391, "highest_NQR_line_MHz": 65.2}, "Al": {"Vzz_1e21_V_per_m2": 3.9, "asymmetry": 0.0, "Vzz_axis": "along c", "isotope": "27Al", "quadrupole_coupling_size_MHz": 13.8, "highest_NQR_line_MHz": 4.15}}}, "ground_state": {"method": "r²SCAN", "program": "our DFT code", "energy_above_hull_meV_per_atom": 74, "magnetic_order": "none"}, "notes_on_the_results": {"notes": ["By Löwdin's projections, Al's p orbital along the axis of Vzz holds 0.71 electrons, and the two across it 0.91 each on average. These counts move charge from anions to cations, so they compare only between sites with like neighbours, and to about 0.03 electron. In our tests such counts followed large changes of a gradient, but not always those of about 10%.", "The gradient at Ni1 and Ni2 is less sure than the known error says. In our repeats of gradients over 0.3 × 10²¹ V/m² that passed our other checks, our DFT code's and VASP's sizes differed by over a quarter at 17 of 48 sites of Ni and 12 of 44 of Ir, against 4% of all others.", "At La, Ni1, Ni2 and In, a coarser mesh of k-points may change the gradient by up to a quarter, or by 0.04 × 10²¹ V/m² where it is small."]}, "run_times": {"this_property": ["Our DFT code, r²SCAN single point with electric field gradients, 2 runs (8 atoms): 10 s (1,575 k-points) and 21 s (3,087 k-points) on 16 vCPUs (AMD EPYC).", "Our DFT code, r²SCAN single point (8 atoms, 576 k-points): 33 s on 4 vCPUs (AMD EPYC).", "Together these used 10 vCPU-minutes."]}}